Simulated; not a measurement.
{"material": "amorphous SiO₂/largely crystalline HfO₂ with an oxide layer of 75% Ac and 25% Gd", "family": "dipole layers between amorphous silica and largely crystalline hafnia", "design": {"dopant": "Gd", "codopant": "Ac", "share": 75}, "added_cations_1e14_per_cm2": {"Ac": 5.44, "Gd": 1.81}, "method": "Learned potentials made this structure. NEP89 quenched the two films, and PET-MAD relaxed them, and then, with every mass set to 25 u, melted the middle of the stack at 5000 K, held it at 3200 K for 4.5 ps, cooled it to 1400 K in 9 ps and then to 100 K, and relaxed it. r²SCAN in VASP at 420 eV (PAW, Γ point, dipole correction) then relaxed it for up to 12 steps, towards 0.12 eV/Å. Atoms tagged 0 stayed where the potentials put them, and those tagged 2 moved as one body. A threshold shift is the vacuum step of a blank, which is the same stack with a layer of HfO₂, less this stack's. The learned potential is poor for open 4f shells, so it melted Y in place of Gd, and only the DFT relaxation tells the two apart. There Gd is trivalent, with its 4f electrons held in the core, so their levels are left out of the gap. Our DFT code has no PAW file of Eu, Gd or Yb with 4f in the core, so VASP calculated these cells. The undoped ones are our DFT code's.", "check_against_measurements": "This method missed its check: for six elements, differences between mean shifts were 0.32 V off, where 0.25 was allowed and predicting no change gives 0.44. That supports a large change's direction, and not its size. The other quantities are unchecked. No measured shift was compared for Ac. Measured with Gd alone, in other stacks: about −0.35 V from a cap of unknown dose, though +0.11 V without the gate's silicon overlayer (Caraveo-Frescas et al., Applied Physics Letters, 2012).", "limits": "There is no silicon channel, gate metal or fixed charge, and the layer was put at the interface by hand. The potentials have no explicit long-range electrostatics. PET-MAD's energies favour large dipoles more than r²SCAN's do, so it probably exaggerates differences between layers. The slab's free faces can set its gap. The melt's height is fixed by an assumed volume for each oxide, which the added thickness mostly repeats.", "note": "This is one small glass. Its step scatters from glass to glass by 0.6 to 1.2 V, depending on the layer, so only the mean of many is a prediction. A state's shares are of its weight inside VASP's PAW spheres, and another division would give other shares.", "zero_of_the_shifts": "The blank only adds HfO₂ to HfO₂, which should shift nothing, yet its vacuum step lies 0.26 ± 0.05 V from that of the stack with no layer, for an unknown cause. So the zero of these shifts is unsure by about that much, and those from the blank were mostly more negative than the measured ones.", "threshold_shift_of_all_cells_V": {"mean": -0.62, "standard_error": 0.065, "cells": 128, "mean_from_the_stack_with_no_layer": -0.355}, "r2SCAN": {"vacuum_step_hafnia_less_silica_eV": -1.113, "slab_gap_eV": 4.341, "highest_filled_state_shares": {"O": 0.89, "Si": 0.0, "Hf": 0.04, "Ac": 0.06, "Gd": 0.01}, "lowest_empty_state_shares": {"O": 0.2, "Si": 0.01, "Hf": 0.64, "Ac": 0.13, "Gd": 0.02}, "threshold_shift_V": -0.253, "largest_force_left_eV_per_angstrom": 1.008, "dopants": {"Ac": {"effective_coordination_number": 5.75, "oxygen_bond_angstrom": 2.563, "share_of_its_oxygens_on_Si": 0.45, "share_of_its_oxygens_on_Hf": 0.59}, "Gd": {"effective_coordination_number": 5.7, "oxygen_bond_angstrom": 2.302, "share_of_its_oxygens_on_Si": 0.6, "share_of_its_oxygens_on_Hf": 0.3}}, "Si_O_Si_bridges": 41, "oxygens_on_one_Si": 14, "O_O_bonds": 0}, "structure_from_the_learned_potentials": {"cell_angstrom": [10.5, 10.5, 30.0], "elements": "O O O O O Si Si O Si Si Si Si O O O O O O Si O O O Si O Si Si O Si Si O O O O O O Si O O O O Si O O O O Si Si Si O O O Si Si Si O O O O O O O Si O O O Si O O Si Si O O Hf O O O Hf Hf O O O O Hf O O Hf O O Hf O Hf O O O Hf O O O O O Hf Hf O O O O O O O Hf O O O O O O O Hf Hf Hf Hf O O O O O Hf O O Hf Hf O O Hf Hf O O Hf Hf O Hf Hf O O Ac O O O O O O O Ac O Ac Gd Ac O O Ac Gd Ac O O", "tags": "00011101110100101100001110110011101000110001010010101100001001111000111112211211212111211122221112222112222221121112112221112222221211211211122111111111111111111111", "positions_angstrom": [[0.65, 7.372, 8.714], [7.923, 1.244, 8.942], [8.606, 9.774, 5.929], [8.864, 4.999, 16.136], [3.018, 9.544, 10.255], [8.266, 6.25, 9.876], [7.054, 9.508, 6.372], [7.207, 5.826, 11.04], [8.151, 2.783, 9.266], [6.266, 4.472, 11.121], [3.577, 5.791, 7.304], [3.848, 8.582, 11.234], [9.646, 9.429, 8.237], [1.666, 3.479, 5.377], [8.954, 7.716, 10.253], [0.365, 2.667, 7.475], [1.446, 3.629, 10.203], [4.204, 7.254, 10.36], [6.63, 6.561, 7.107], [2.725, 1.775, 6.999], [2.504, 6.864, 6.705], [7.392, 6.573, 8.552], [9.782, 8.279, 16.323], [1.608, 0.783, 11.663], [5.443, 2.736, 13.439], [6.426, 0.661, 8.68], [7.598, 10.045, 12.014], [10.43, 3.978, 10.497], [10.016, 9.482, 6.669], [9.395, 3.806, 5.605], [9.508, 2.721, 10.084], [9.55, 5.261, 9.892], [5.106, 9.306, 11.924], [0.58, 0.2, 6.486], [5.755, 1.303, 12.72], [1.262, 1.297, 7.489], [8.175, 3.65, 7.918], [7.003, 2.709, 5.678], [6.927, 3.376, 10.151], [4.756, 4.729, 10.577], [0.353, 3.848, 6.329], [1.536, 0.612, 8.917], [5.041, 6.431, 7.396], [5.769, 0.52, 10.15], [3.737, 4.37, 6.559], [2.087, 6.741, 12.679], [5.783, 1.675, 5.988], [3.136, 2.977, 5.994], [5.642, 2.843, 15.059], [4.432, 2.27, 5.26], [10.142, 9.223, 15.065], [7.929, 3.869, 6.331], [3.546, 5.759, 10.221], [1.646, 10.397, 10.358], [6.676, 9.743, 7.945], [6.801, 7.912, 6.202], [5.627, 1.62, 7.622], [6.175, 0.134, 5.546], [2.887, 8.13, 12.486], [0.434, 5.36, 6.946], [0.163, 8.031, 6.252], [10.163, 8.453, 9.398], [0.383, 9.312, 10.566], [6.267, 3.916, 12.64], [2.469, 6.044, 14.103], [0.928, 6.899, 7.158], [2.892, 5.455, 8.736], [7.207, 5.324, 6.22], [6.124, 0.078, 11.698], [7.847, 6.184, 15.557], [10.412, 3.958, 12.14], [2.478, 5.71, 11.469], [10.389, 7.97, 19.368], [1.515, 0.204, 22.727], [10.259, 8.309, 24.737], [6.782, 6.553, 21.078], [1.533, 0.1, 20.627], [3.262, 1.621, 23.21], [9.78, 9.131, 17.693], [1.626, 9.134, 19.175], [6.764, 0.251, 24.681], [10.316, 2.851, 17.137], [10.26, 6.869, 23.213], [10.333, 1.39, 21.086], [3.853, 3.055, 13.268], [10.184, 2.608, 19.417], [5.011, 7.984, 22.923], [1.424, 1.378, 18.969], [0.042, 4.831, 17.45], [6.827, 9.546, 20.085], [5.012, 9.457, 24.312], [8.522, 5.455, 22.727], [3.261, 0.251, 24.683], [8.508, 7.981, 22.925], [4.204, 10.413, 17.21], [1.525, 6.583, 19.009], [1.672, 4.785, 16.292], [6.758, 8.31, 24.74], [5.011, 2.735, 22.92], [6.763, 5.5, 24.682], [5.012, 4.206, 24.31], [3.182, 7.971, 19.715], [9.005, 4.247, 18.791], [10.264, 5.5, 24.687], [3.262, 5.502, 24.685], [3.262, 8.311, 24.738], [8.523, 0.204, 22.727], [1.514, 5.454, 22.728], [10.264, 0.249, 24.685], [8.504, 5.394, 20.482], [5.791, 9.631, 16.542], [8.512, 2.732, 22.925], [3.183, 6.569, 21.143], [10.342, 6.642, 21.026], [3.418, 4.134, 20.404], [1.511, 7.982, 22.926], [4.648, 6.648, 18.968], [5.09, 5.423, 20.561], [3.26, 6.872, 23.212], [6.759, 6.871, 23.213], [1.512, 9.456, 24.312], [10.227, 4.103, 20.908], [8.742, 6.818, 19.002], [8.288, 6.372, 14.013], [5.016, 0.208, 22.727], [10.264, 3.06, 24.734], [8.512, 9.455, 24.312], [6.76, 3.061, 24.736], [1.514, 2.732, 22.923], [1.514, 4.206, 24.312], [8.341, 0.247, 20.606], [3.264, 3.06, 24.736], [6.663, 1.361, 21.129], [3.184, 2.694, 18.987], [6.761, 1.622, 23.211], [1.328, 3.961, 18.928], [10.014, 9.448, 20.587], [8.515, 4.206, 24.311], [1.486, 5.186, 20.633], [6.594, 4.394, 19.758], [5.03, 0.171, 20.55], [10.263, 1.619, 23.21], [5.013, 5.457, 22.726], [3.227, 1.428, 20.908], [9.125, 8.514, 12.827], [0.273, 6.979, 16.499], [6.441, 5.849, 16.273], [4.221, 3.79, 17.614], [2.71, 9.287, 16.495], [8.621, 1.4, 19.018], [4.786, 1.34, 18.792], [8.258, 7.678, 16.183], [2.776, 6.955, 16.301], [0.484, 6.933, 12.758], [6.641, 8.03, 18.193], [3.282, 3.317, 15.468], [0.778, 0.839, 16.297], [1.345, 2.66, 14.439], [3.319, 9.4, 21.085], [10.484, 4.878, 14.186], [1.958, 2.766, 12.183], [6.631, 3.534, 17.463], [4.492, 9.293, 18.877], [3.022, 1.557, 16.686]]}, "structure_after_r2SCAN": {"cell_angstrom": [10.5, 10.5, 30.0], "elements": "O O O O O Si Si O Si Si Si Si O O O O O O Si O O O Si O Si Si O Si Si O O O O O O Si O O O O Si O O O O Si Si Si O O O Si Si Si O O O O O O O Si O O O Si O O Si Si O O Hf O O O Hf Hf O O O O Hf O O Hf O O Hf O Hf O O O Hf O O O O O Hf Hf O O O O O O O Hf O O O O O O O Hf Hf Hf Hf O O O O O Hf O O Hf Hf O O Hf Hf O O Hf Hf O Hf Hf O O Ac O O O O O O O Ac O Ac Gd Ac O O Ac Gd Ac O O", "tags": "00011101110100101100001110110011101000110001010010101100001001111000111112211211212111211122221112222112222221121112112221112222221211211211122111111111111111111111", "positions_angstrom": [[0.65, 7.372, 8.714], [7.923, 1.244, 8.942], [8.606, 9.774, 5.929], [8.408, 6.132, 15.93], [3.128, 9.826, 10.312], [8.293, 6.316, 9.856], [7.054, 9.508, 6.372], [7.326, 5.784, 11.037], [8.116, 2.791, 9.269], [6.27, 4.523, 11.09], [3.577, 5.791, 7.304], [3.882, 8.722, 11.222], [9.646, 9.429, 8.237], [1.666, 3.479, 5.377], [8.993, 7.763, 10.268], [0.365, 2.667, 7.475], [1.417, 3.703, 10.046], [4.127, 7.41, 10.27], [6.63, 6.561, 7.107], [2.725, 1.775, 6.999], [2.504, 6.864, 6.705], [7.392, 6.573, 8.552], [9.515, 9.405, 16.108], [1.422, 0.806, 11.752], [5.27, 2.895, 13.412], [6.426, 0.661, 8.68], [7.615, 10.365, 11.996], [10.408, 4.111, 10.299], [10.016, 9.482, 6.669], [9.395, 3.806, 5.605], [9.485, 2.798, 10.064], [9.562, 5.346, 9.615], [5.172, 9.376, 11.937], [0.58, 0.2, 6.486], [5.618, 1.425, 12.752], [1.262, 1.297, 7.489], [8.175, 3.65, 7.918], [7.003, 2.709, 5.678], [6.872, 3.367, 10.137], [4.799, 4.904, 10.537], [0.353, 3.848, 6.329], [1.536, 0.612, 8.917], [5.041, 6.431, 7.396], [5.744, 0.599, 10.142], [3.737, 4.37, 6.559], [2.276, 6.814, 12.813], [5.783, 1.675, 5.988], [3.136, 2.977, 5.994], [5.336, 3.226, 15.009], [4.432, 2.27, 5.26], [10.104, 10.255, 14.864], [7.929, 3.869, 6.331], [3.534, 5.874, 10.216], [1.662, 10.506, 10.402], [6.676, 9.743, 7.945], [6.801, 7.912, 6.202], [5.627, 1.62, 7.622], [6.175, 0.134, 5.546], [2.836, 8.304, 12.39], [0.434, 5.36, 6.946], [0.163, 8.031, 6.252], [10.193, 8.466, 9.396], [0.484, 9.31, 10.526], [6.214, 3.998, 12.617], [3.226, 6.263, 14.048], [0.928, 6.899, 7.158], [2.892, 5.455, 8.736], [7.207, 5.324, 6.22], [6.089, 0.23, 11.721], [7.476, 7.326, 15.241], [10.34, 4.271, 11.918], [2.473, 5.82, 11.472], [10.174, 9.392, 19.056], [1.229, 1.762, 22.38], [9.973, 9.867, 24.39], [6.473, 8.051, 20.74], [1.248, 1.552, 20.302], [2.976, 3.178, 22.864], [9.311, 10.407, 17.394], [1.3, 10.723, 18.692], [6.477, 1.809, 24.335], [9.837, 4.052, 16.886], [9.974, 8.427, 22.867], [10.017, 2.906, 20.788], [3.697, 3.178, 13.055], [9.872, 4.109, 19.136], [4.724, 9.542, 22.577], [1.112, 2.916, 18.746], [-0.302, 6.141, 17.047], [6.654, 11.003, 19.903], [4.725, 11.015, 23.965], [8.236, 7.013, 22.381], [2.975, 1.809, 24.337], [8.222, 9.539, 22.579], [4.129, 11.613, 16.976], [1.351, 8.109, 18.8], [1.081, 5.786, 15.71], [6.471, 9.868, 24.393], [4.725, 4.293, 22.573], [6.477, 7.058, 24.336], [4.726, 5.764, 23.964], [2.947, 9.521, 19.124], [8.643, 5.663, 18.515], [9.978, 7.058, 24.34], [2.976, 7.06, 24.338], [2.976, 9.869, 24.391], [8.236, 1.762, 22.381], [1.228, 7.012, 22.381], [9.978, 1.807, 24.338], [8.189, 6.846, 20.181], [5.867, 11.148, 16.417], [8.226, 4.29, 22.578], [2.98, 8.161, 20.762], [10.107, 8.175, 20.739], [3.114, 5.633, 20.026], [1.225, 9.54, 22.58], [4.41, 8.017, 18.593], [4.778, 6.926, 20.267], [2.974, 8.429, 22.866], [6.473, 8.429, 22.867], [1.226, 11.014, 23.966], [9.97, 5.639, 20.583], [8.498, 8.25, 18.796], [8.026, 7.311, 13.711], [4.73, 1.766, 22.38], [9.977, 4.618, 24.388], [8.226, 11.013, 23.966], [6.474, 4.619, 24.39], [1.228, 4.29, 22.577], [1.228, 5.764, 23.966], [8.098, 1.724, 20.326], [2.978, 4.618, 24.39], [6.41, 2.885, 20.813], [2.87, 4.076, 18.705], [6.475, 3.18, 22.865], [1.003, 5.484, 18.552], [9.785, 10.945, 20.219], [8.229, 5.764, 23.965], [1.238, 6.726, 20.295], [6.29, 5.818, 19.541], [4.808, 1.667, 20.269], [9.977, 3.177, 22.864], [4.727, 7.014, 22.379], [2.958, 2.946, 20.613], [9.452, 9.155, 12.73], [-0.026, 8.177, 16.582], [6.012, 7.113, 15.899], [3.685, 5.17, 17.178], [3.188, 9.821, 16.796], [8.265, 2.928, 18.746], [4.565, 2.842, 18.511], [8.003, 8.817, 15.799], [3.143, 7.368, 16.366], [0.678, 6.968, 13.137], [6.508, 9.424, 17.931], [3.026, 4.161, 15.074], [0.356, 1.968, 16.323], [1.048, 3.247, 14.3], [2.949, 10.918, 20.622], [9.783, 5.131, 13.942], [1.726, 2.919, 12.104], [6.536, 4.63, 17.437], [4.523, 10.788, 18.771], [2.675, 2.509, 16.575]]}, "run_times": ["melt and quench of 2 cells with the learned potential PET-MAD, 64 runs (164 atoms): 2,941 to 5,178 s each on 4 vCPUs (AMD EPYC, Intel Xeon).", "r²SCAN relaxation in VASP, 128 runs (164 atoms): 1,108 to 4,688 s each on 16 vCPUs (AMD EPYC, Intel Xeon).", "HSE06 single point in VASP, 4 runs (164 atoms): 1,620 to 2,258 s each on 16 vCPUs (AMD EPYC, Intel Xeon)."]}